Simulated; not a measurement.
{"molecule": "c-C4H3F5", "what": "The cross section and rate for the ionisation of 1,1,2,2,3-pentafluorocyclobutane by electrons, with its polarisability, in the gas", "formula": "C4H3F5", "smiles": "FC1(F)CC(F)C1(F)F", "about": "Each species is calculated as one molecule in vacuum, in its lowest form found. Molecules are chosen to fill series, and some have never been made.", "series": ["The ions of fluorocyclobutanes, in the gas"], "method": {"structure": "The lowest form found of the neutral, a singlet, from starts that the learned potential OrbMol-v2 proposed. It was relaxed in ωB97X-D3(BJ), in PySCF.", "cross_section": "The binary-encounter-Bethe (BEB) model of Kim and Rudd (Phys. Rev. A 50, 3954), a formula with no fitted constant, on the binding and kinetic energies of Hartree–Fock orbitals from PySCF 2.15.1. Those are in def2-TZVP. The level with the largest share (99%) of the orbital that ωB97X-D3(BJ)'s ion lacks is moved to ωB97M-V's vertical ionisation energy, as is any that lies above that, and the others keep Hartree–Fock's energies, which are often too deep. The rates depend strongly on those levels, so they're rougher than the peak. It's the total over all the ions that a collision gives, but leaves out excitation followed by autoionisation. Orbitals of like energies are listed together.", "on_G₀W₀'s_levels": "The same sum, on ωB97X-D3(BJ)'s orbitals in that basis, with their binding energies from PySCF's G₀W₀ (density-fitted, by analytic continuation), and with no level moved. Each estimates a band of the photoelectron spectrum, without spin–orbit coupling, though beyond about 20 eV a real band often breaks up into satellites. Levels that DFT puts deeper than 40 eV only keep DFT's energies, and are marked so. A level's make-up is Löwdin's, in the free atoms' orbitals.", "dipole_and_polarisability": "ωB97M-V without its VV10 term, in PySCF, with all electrons in x2c-TZVPPall and diffuse functions. The polarisability is the electronic part alone, from the dipole in small static fields."}, "checks_against_measurements": ["On 13 measured peak cross sections of main-group molecules (etchants, CO2 and halides of Si, Ga, Ge and Sn), BEB on Hartree–Fock's levels is off by a mean of 1.54 Å² (20.6%), and it misses the limits that were set beforehand (20% in values, 50% in their differences, and 85% of those with the right sign). Its mean signed error is -9.8%, and its largest is 3.71 Å². Its differences between related molecules are 38% off, and 10 of the 11 that are clearly not zero have the right sign. On those 13, BEB on G₀W₀'s levels is off by 22.7%, and misses the limits too. On 7 more (alcohols, oxides of nitrogen and C2H2), which are too few to judge, the two are off by 12.5% and 20.6%, or 16.1% and 19.5% with a rough value for SiMe4.", "The rates, and the cross sections away from the peak, aren't checked.", "On 240 measured photoelectron bands up to 20 eV, of 50 small closed-shell molecules with no metal (matched in order), G₀W₀ is off by a mean of 0.24 eV (1.6%) and at most 1.0 eV, which passes the limit of 3% that was set beforehand. On 58 measured first bands of closed shells, many with heavy atoms, G₀W₀ is off by a mean of 0.15 eV (1.3%) and at most 0.5 eV, which passes the limit of 3% that was set beforehand. Radicals' aren't checked.", "On 16 measured polarisabilities (of hydrides, halides, three metallocenes and OsO4), ωB97M-V is off by a mean of 0.31 Å³ (3.6%), which passes the limit of 6% that was set beforehand, as do its trends. Its mean signed error is -2.2%, and its largest is 0.93 Å³. Its differences between related molecules are 11% off, and 23 of the 23 that are clearly not zero have the right sign."], "vertical_ionisation_energy_eV": {"ωB97M-V": 11.78, "PBE0-D3(BJ)": 11.55, "r²SCAN-D4": 11.09, "B2GP-PLYP-D3(BJ)": 11.86, "CCSD(T)": 12.08}, "Hartree–Fock_orbitals_[binding_eV,kinetic_eV,electrons]": [[13.5, 64.9, 2, "moved to the ionisation energy"], [14.5, 57.2, 4], [16.2, 44.0, 2], [17.6, 73.5, 2], [18.0, 91.1, 4], [18.8, 85.5, 4], [19.1, 82.8, 2], [19.3, 70.2, 2], [19.5, 84.5, 2], [20.0, 71.2, 2], [20.7, 66.5, 2], [21.1, 77.1, 2], [21.8, 62.4, 2], [22.2, 70.9, 2], [22.7, 65.3, 2], [23.6, 67.1, 2], [26.2, 63.6, 2], [26.6, 55.1, 2], [32.5, 46.3, 2], [44.4, 103.7, 6], [46.1, 95.0, 4], [309.7, 436.1, 8], [716.6, 1013.4, 10]], "BEB_cross_section_Å²": {"12 eV": 0.0117, "15 eV": 0.222, "20 eV": 1.19, "30 eV": 4.48, "50 eV": 8.53, "70 eV": 10.3, "100 eV": 11.1, "200 eV": 10.2, "500 eV": 6.72, "1000 eV": 4.27}, "its_peak": {"eV": 112, "Å²": 11.2}, "BEB_rate_coefficient_for_Maxwellian_electrons_m³_per_s": {"kT = 2 eV": {"value": 3.8e-17, "with_the_methods'_highest_and_lowest_ionisation_energies": [3.4e-17, 5e-17]}, "kT = 3 eV": {"value": 5e-16, "with_the_methods'_highest_and_lowest_ionisation_energies": [4.7e-16, 5.8e-16]}, "kT = 5 eV": {"value": 5.3e-15, "with_the_methods'_highest_and_lowest_ionisation_energies": [5.2e-15, 5.7e-15]}, "kT = 10 eV": {"value": 4.3e-14, "with_the_methods'_highest_and_lowest_ionisation_energies": [4.3e-14, 4.5e-14]}}, "on_G₀W₀'s_levels": {"G₀W₀_levels_[binding_eV,kinetic_eV,electrons,make-up]": [[12.2, 72.6, 2, "52% F 2p, 40% C 2p"], [13.3, 66.7, 4, "44% F 2p, 40% C 2p"], [15.0, 61.8, 2, "48% F 2p, 28% C 2p"], [15.5, 89.3, 4, "92% F 2p"], [15.8, 89.3, 2, "94% F 2p"], [16.4, 77.7, 4, "82% F 2p"], [16.6, 83.9, 2, "95% F 2p"], [17.0, 84.3, 2, "94% F 2p"], [17.2, 62.6, 2, "58% F 2p, 30% C 2p"], [18.0, 70.4, 2, "67% F 2p, 23% C 2p"], [18.5, 57.8, 2, "51% F 2p, 35% C 2p"], [19.2, 77.8, 2, "75% F 2p"], [19.5, 57.7, 2, "51% F 2p, 41% C 2p"], [20.2, 72.1, 2, "66% F 2p"], [20.4, 64.1, 2, "56% F 2p, 31% C 2p"], [21.4, 69.4, 2, "52% F 2p"], [23.4, 65.7, 2, "33% F 2p, 29% C 2s"], [23.6, 55.3, 2, "35% C 2s, 22% C 2p"], [28.3, 47.8, 2, "44% C 2s, 35% C 2p"], [38.3, 103.8, 6, "81% F 2s"], [39.9, 93.6, 4, "72% F 2s"], [283.4, 435.6, 8, "99% C 1s", "DFT's"], [674.7, 1012.8, 10, "100% F 1s", "DFT's"]], "BEB_cross_section_Å²": {"15 eV": 0.286, "20 eV": 1.9, "30 eV": 5.92, "50 eV": 10.4, "70 eV": 12.3, "100 eV": 13.1, "200 eV": 11.8, "500 eV": 7.67, "1000 eV": 4.86}, "its_peak": {"eV": 107, "Å²": 13.1}, "BEB_rate_coefficient_for_Maxwellian_electrons_m³_per_s": {"kT = 2 eV": 5.1e-17, "kT = 3 eV": 7.1e-16, "kT = 5 eV": 7.4e-15, "kT = 10 eV": 5.6e-14}, "agreement": "Its first level, at 12.21 eV, is 4% above ωB97M-V's vertical ionisation energy. Its peak is 17% above that on Hartree–Fock's levels, and its rate at kT = 3 eV is 42% above theirs."}, "in_ωB97M-V": {"dipole_moment_D": 2.49, "mean_polarisability_Å³": 7.5}, "atoms_in_ωB97X-D3(BJ)_Å": "F 0.000 0.000 0.000; C 0.618 -0.964 0.724; F -0.266 -1.467 1.601; C 1.981 -0.519 1.263; C 2.644 -1.187 0.039; F 3.759 -1.933 0.292; C 1.342 -1.985 -0.202; F 0.901 -2.092 -1.465; F 1.384 -3.210 0.353; H 2.120 0.551 1.396; H 2.224 -1.069 2.173; H 2.842 -0.500 -0.786", "run_times": ["ωB97X-D3(BJ) relaxations of a neutral species, with its vibrations, and its single points in four functionals and with spin–orbit coupling, and its ions at that structure, its Hartree–Fock orbitals and its dipole in small fields, in PySCF (12 atoms): 926 s on 8 vCPUs (AMD EPYC).", "ωB97X-D3(BJ) single points of a neutral and its cation, with the neutral's Hartree–Fock orbitals and G0W0 levels, in PySCF (12 atoms): 63 s on 8 vCPUs (Intel Xeon)."]}